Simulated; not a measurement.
{"formula": "La2YFeSn", "space_group": "P4/mmm", "property": "altermagnetism and spin splitting", "method": {"name": "r²SCAN", "program": "dft", "known_error": "Its classing of a given order agreed with a second analysis for all 137 antiferromagnets in our tests, so it is as sure as the calculated order and structure."}, "notes": ["The values leave out spin–orbit coupling.", "The remaining notes are on the crystal's structure and ground state.", "r²SCAN puts the magnetic metals Cr, Fe and Co too low in energy beside many of their compounds, so one that has been made can seem unstable, most of all where that element is among its competing phases."], "caution": "The crystal's structure or ground state is in some doubt; see the notes after the results.", "structure": {"cell": {"a": 5.037, "c": 5.433}, "sites": [["La", "2e", 0, 0.5, 0.5], ["Y", "1a", 0, 0, 0], ["Fe", "1b", 0, 0, 0.5], ["Sn", "1c", 0.5, 0.5, 0]], "relaxed_in": "r²SCAN", "starting_structure": "a calculated one from the Alexandria database"}, "values": {"is_altermagnet": false, "largest_spin_moment_within_a_sphere_μB": 0.15}, "ground_state": {"method": "r²SCAN", "program": "dft", "energy_above_hull_meV_per_atom": 185, "magnetic_order": "antiferromagnetic", "kind_of_order_is_decided_in_this_method": false}, "notes_on_the_results": {"notes": ["In the calculated order, spins are opposed in all of the Fe–Fe pairs at 5.04 Å and in all at 5.43 Å. The real crystal's pattern can be another.", "It isn't an altermagnet, since a translation takes one spin's atoms to the other's, which makes the two spins' bands the same at every k-point. None of the orders that were searched is one.", "The remaining notes are on the crystal's structure and ground state.", "The magnetic order is undecided, since the lowest states are too close to rank with confidence. DFT often gives a metal weak moments that the real one lacks, so this one's may not be real."]}}